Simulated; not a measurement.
{"film": "amorphous InGaZnO₄ of low density (5.24 g/cm³)", "defect": "one H in an oxygen vacancy", "method": "Plane-wave PAW DFT in VASP 6.6.1, with the potentials In_d, Ga_d_GW, Zn, O and H, at 450 eV, in a periodic amorphous cell of about 72 metal atoms, made self-consistent at the one k-point (¼, ¼, ¼). Each run begins with a rough one in PBEsol, which in a charged cell gives a BRMIX warning, as it starts from neutral atoms. Every run is a single point at a structure that r²SCAN relaxed in our DFT code, in a cell that a learned potential had quenched. A defect's structure is a minimum from a search about one site. It needn't be the lowest there, nor its charge the stable one. The cell has one defect for about 100 O, and a uniform background cancels any charge. Its O are matched to the perfect film's by the least movement, which also names any vacant site, and a distance from the defect is from the nearest of that site and its H. r²SCAN and LAK are meta-GGAs, and HSE06 is a screened hybrid. A quadrupole coupling, as NMR sees it, is C_Q = eQV_zz/h, where V_zz is the largest principal value in size of the electric field gradient at the nucleus, with the atoms at rest and no spin. η is that tensor's asymmetry, from 0 to 1, and near 1 the sign of C_Q means little. Q is 2.85783 for ²H, −25.58 for ¹⁷O, 772 for ¹¹⁵In, 107 for ⁷¹Ga and 122 for ⁶⁷Zn, in mb (Pyykkö, Mol. Phys. 116, 1328, 2018), the last good to 8%. The cores are frozen, so their polarisation is left out. The atoms described are any H, any hydroxyl's O, the nearest metal to any H on metal and, where electrons are trapped, the nearby metal or pair of metals whose spheres gain most s electrons in r²SCAN. Beside an H, those must also match the metals that hold the electrons in our DFT code. If that leaves no O or no metal, the most changed one is added, which is that within 4 Å whose 1s level the defect moves most, up or down. In, Ga and Zn count as bonded to O within 2.65, 2.35 and 2.5 Å, and to H within 2.45, 2.2 and 2.25, and H to O within 1.3.", "film's_making": "The film is modelled by 8 cubic, periodic and stoichiometric cells of 168 atoms, with no surface and no hydrogen of their own. A learned potential cooled each from a melt, at 10 K/ps from 1,900 to 700 K, in a swollen box that it then released, which left it less dense, with wider voids. r²SCAN relaxed the cells to zero pressure, though a cube keeps a shear stress of about 1 GPa, and aged them: it put a vacancy (neutral, and +2) or a proton at each O, or a hydride beside each metal atom, relaxed, undid that and relaxed again, and kept any form that was over 0.04 eV lower with no O–O or metal–metal bond. A wider search can still find lower ones. A sputtered or ALD film isn't made so, and its structure may differ.", "known_errors": "Against PySCF's r²SCAN with all electrons in 11 small molecules, the gradients at In, Ga and Zn were on average 10 to 12% too small with the usual potentials, and 2 to 4% with semicore ones, which free the next s and p shells. With either they were about 4% too small at O, and 3% too large at H. In four cells of amorphous InGaZnO₄, semicore potentials raised In's by 10%, Ga's by 9% and Zn's by 4%. No value here is corrected for that. In five defects' cells with the usual potentials, a cutoff of 600 eV or four k-points moved an element's in r²SCAN by under 1% on average. No larger cell was tried, and no second code has repeated a film.", "lab_check": "Against seven measured couplings of Zn, Ga and O in crystalline oxides and hydroxides, r²SCAN's median miss was 20%, which misses our bar of 15%, LAK's 20% and HSE06's 18%. r²SCAN's were 20 to 26% too small at three Ga, 43% at the one Zn, and up to 17% too large at three O. With semicore potentials, which we tried afterwards, its median miss was 18%. We found none at In or H, or in a film.", "series": "Quadrupole couplings: single H atoms in oxygen vacancies in amorphous InGaZnO₄ of low density (5.24 g/cm³)", "cell": {"name": "cell 6, site 159", "atoms_with_no_defect": "In24 Ga24 Zn24 O96", "side_Å": 13.49, "film's_density_g/cm³": 5.24}, "charge": "+1", "hydrogen_is": "H on metal", "metals_about_the_vacant_site_in_the_perfect_film": "In2Ga", "atoms_within_4_Å_of_the_defect_or_described_below,_by_their_numbers_in_this_cell,_xyz_in_Å": "the vacant site: 0.29 -0.02 -0.20; H 167: 0.00 0.00 0.00; Ga 46: -0.99 -1.22 0.25; In 19: 2.36 0.18 0.82; In 9: 1.50 -0.55 -2.24; O 115: 2.45 1.14 -1.11; O 79: 2.46 -1.60 -0.34; O 154: -2.08 -1.42 -1.22; O 119: 0.04 0.75 -2.93; O 129: -0.13 -2.86 0.47; O 76: -1.72 -1.40 1.91; O 152: 1.41 -0.39 2.54; O 124: 0.59 -2.43 -2.25; O 149: 1.87 2.27 1.42; Ga 44: 1.29 -3.08 -0.68; In 5: 1.58 3.11 -0.61; O 159: -0.41 3.53 -1.11; Zn 60: -1.31 -2.40 -2.69; In 17: 1.13 1.53 3.30", "nuclei": [{"nucleus": "²H of atom 167", "is": "an H on metal", "neighbours_(and_how_many_O_each_metal_has)": "Ga at 1.60 Å (3 O); nearest O at 2.80 and 2.90 Å", "C_Q_MHz": {"r²SCAN": 0.068, "LAK": 0.072, "HSE06": 0.069}, "η": {"r²SCAN": 0.03, "LAK": 0.03, "HSE06": 0.03}}, {"nucleus": "¹⁷O of atom 79", "is": "the most changed O within 4 Å", "neighbours_(and_how_many_O_each_metal_has)": "Ga at 1.91 Å (4 O), In at 2.14 Å (5 O), In at 2.25 Å (6 O), In at 2.38 Å (5 O)", "from_the_defect_Å": 2.7, "in_the_perfect_film": "Ga at 1.88 Å (4 O), In at 2.12 Å (6 O), In at 2.14 Å (6 O)", "moved_from_there_Å": 0.37, "in_the_perfect_film_in_r²SCAN": {"C_Q_MHz": 3.98, "η": 0.95}, "C_Q_MHz": {"r²SCAN": 3.48, "LAK": 3.27, "HSE06": 3.67}, "η": {"r²SCAN": 0.67, "LAK": 0.68, "HSE06": 0.65}}, {"nucleus": "⁷¹Ga of atom 46", "is": "the nearest metal to an H on metal", "neighbours": "O at 1.82, 1.84 and 1.86 Å; H at 1.60 Å; nearest metal Ga at 3.09 Å", "from_the_defect_Å": 1.6, "in_the_perfect_film": "O at 1.82, 1.83, 1.85 and 1.87 Å; nearest metal Ga at 3.04 Å", "moved_from_there_Å": 0.02, "in_the_perfect_film_in_r²SCAN": {"C_Q_MHz": 12.6, "η": 0.35}, "C_Q_MHz": {"r²SCAN": 15.2, "LAK": 15.1, "HSE06": 15.6}, "η": {"r²SCAN": 0.89, "LAK": 0.86, "HSE06": 0.87}}], "other_atoms_within_4_Å": {"columns": "the atom (and its neighbours), its distance from the defect in Å, C_Q in MHz in the perfect film in r²SCAN, the same here in r²SCAN, LAK and HSE06, and η here in r²SCAN", "rows": ["In 19 (5 O, was 6 O) 2.32 100 -186 -186 -196 0.56", "In 9 (5 O) 2.44 93 286 283 301 0.31", "O 115 (In3Ga) 2.62 -2.41 -1.78 -1.77 -1.80 0.83", "O 154 (Ga2Zn) 2.80 5.35 5.42 4.98 5.61 0.35", "O 119 (In2Ga) 2.85 5.43 5.00 4.54 5.26 0.56", "O 129 (InGa2) 2.90 4.88 4.45 4.04 4.67 0.31", "O 76 (InGa2) 2.93 5.06 4.55 4.17 4.76 0.88", "O 152 (In3, was In4) 2.93 3.09 4.02 3.67 4.26 0.59", "O 124 (InGaZn) 3.18 5.18 5.16 4.87 5.27 0.03", "O 149 (In3Zn) 3.22 -2.66 2.54 -2.28 2.76 0.99", "Ga 44 (4 O) 3.26 -18.2 -20.4 -20.4 -21.3 0.72", "In 5 (5 O) 3.40 -124 -153 -151 -163 0.91", "O 159 (InGaZn, was In2GaZn) 3.72 -4.23 -4.30 -3.92 -4.57 0.35", "Zn 60 (4 O) 3.80 26.5 26.0 26.5 26.5 0.30", "In 17 (5 O) 3.80 226 165 162 173 0.15"]}, "run_times": ["r²SCAN ground state, with core levels and field gradients, in VASP, 2 runs (168 atoms): 656 to 827 s each on 16 vCPUs (AMD EPYC).", "LAK ground state, with core levels and field gradients, in VASP (168 atoms): 1,290 s on 16 vCPUs (AMD EPYC).", "HSE06 ground state, with core levels and field gradients, in VASP (168 atoms): 3,052 s on 16 vCPUs (Intel Xeon)."]}